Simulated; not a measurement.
{"material": "amorphous Sr₀.₆Hf₀.₄O₁.₄ on Si", "family": "amorphous insulators on silicon, germanium and other cubic channels", "design": {"channel": "Si", "host": "Sr", "guest": "Hf", "share": 0.4, "nitrogen": 0}, "what": "one periodic stack of amorphous Sr₀.₆Hf₀.₄O₁.₄ and Si(001), with two interfaces", "formula": "Hf18Sr27O79Si88", "method": "A stack is periodic, with two abrupt interfaces on Si(001), and has no native oxide, interlayer, hydrogen or fixed charge. The insulator has just enough extra anions to take the electrons of the faces' cut bonds. The insulator was melted and quenched between the faces by the learned potential PET-MAD, with every mass set to 25 u, under restraints that keep the channel whole, its back bonds free of anions, the anions apart and the film unpolarised. Then r²SCAN relaxed it for up to about eight steps at one k-point, with the channel's inner planes held, and lined up the two sides by the potentials at their atoms. The insulator's edges are medians over 6 cells of the glass alone, which PET-MAD quenched and r²SCAN relaxed. They are from PBE0 with 1/ε∞ of exact exchange, in one snapshot of PET-MAD's zero-point and 300 K vibrations. The channel's edges are HSE06's at r²SCAN's lattice, with the valence edge raised as spin–orbit coupling raises r²SCAN's. The code is our DFT code, but for the channel's lattice and spin–orbit shift and the glass's ε∞, which are VASP's.", "check_against_measurements": {"summary": "This method failed its check, against internal photoemission from one group on 12 channels and photoemission from seven groups on silicon. Between channels, a change in the insulator's conduction edge over the channel's valence edge was 0.68 eV off (root mean square), where 0.5 was allowed and predicting no change gives 0.70. A change of insulator was 0.69 eV off for electrons, against 0.64, and 0.87 for holes, against 0.92. Without silica, both were about twice as far off as predicting no change. Against internal photoemission, the conduction edges of insulators other than silica lay 0.5 eV too low on silicon, on average, and 0.5 eV too high on germanium. Barriers for holes were 0.7 eV too high on average, and Al₂O₃'s and HfO₂'s on silicon 0.9 to 2.3 eV too high. Nine of the alloy channels weren't compared, SiGe among them. The channel's gap, which the barrier for electrons subtracts, is unchecked, as are the density, the permittivity and the bonds.", "properties": {}}, "caveats": ["The potential feels no long-range field, and it sets where the ions near the interface end up, and so the interface's dipole. Melting eight pairs again in r²SCAN moved their mean barriers by up to 0.7 eV, and the standard errors leave that out.", "A stack has a gap if r²SCAN gives it over 0.3 eV at its one k-point. The others are averaged in, and the mean is unsound if they are the majority.", "By our own rule, a cell is partly crystallised if its cations' strongest Bragg peak is over half a perfect crystal's. Glassy ones have 0.15 to 0.4 of it, and some lie between.", "The hybrid's gaps of these glasses can miss those of real films by about 2 eV either way. Silica's is 9.9 eV against a measured 8.9 (Afanas'ev and Stesmans, 2000)."], "this_stack": {"electron_barrier_ev": 1.492, "hole_barrier_ev": 2.962, "r2scan_gap_at_one_k_point_ev": 1.166}, "mean_of_all_stacks": {"electron_barrier_ev": 1.389, "hole_barrier_ev": 3.064, "percent_with_a_gap": 100.0}, "partly_crystallised": false, "strongest_bragg_peak_of_the_cations": 0.277, "mean_atom_of_the_channel_faces": {"bonds_to_insulator_anions": 2.0, "bonds_to_insulator_cations": 0.0, "bonds_along_the_face": 0.0, "share_with_under_four_bonds": 0.0}, "largest_force_left_ev_angstrom": 0.106, "quench_ps": 13.8, "structure_from_learned_potential": {"lattice_angstrom": [[10.88, 0.0, 0.0], [0.0, 10.88, 0.0], [0.0, 0.0, 33.462]], "sites_fractional": [["Si", 0.0122, 0.0254, 0.4063], ["Si", 0.2234, 0.2351, 0.4087], ["Si", 0.9747, 0.4849, 0.4065], ["Si", 0.2671, 0.7784, 0.4092], ["Si", 0.4676, 0.9947, 0.4086], ["Si", 0.7649, 0.2685, 0.4088], ["Si", 0.5173, 0.5214, 0.4097], ["Si", 0.726, 0.7285, 0.4048], ["Si", 0.1205, 0.3778, 0.3671], ["Si", 0.3664, 0.1313, 0.3661], ["Si", 0.1217, 0.8782, 0.367], ["Si", 0.3749, 0.6309, 0.3689], ["Si", 0.6206, 0.376, 0.3685], ["Si", 0.8714, 0.1304, 0.3658], ["Si", 0.6161, 0.8799, 0.3685], ["Si", 0.8699, 0.6246, 0.3648], ["Si", 0.9998, 0.2515, 0.3249], ["Si", 0.2479, 0.0002, 0.3252], ["Si", 0.9996, 0.7505, 0.3259], ["Si", 0.251, 0.5022, 0.3272], ["Si", 0.499, 0.2509, 0.3264], ["Si", 0.7476, 0.9992, 0.3266], ["Si", 0.4988, 0.7512, 0.3259], ["Si", 0.7464, 0.4965, 0.3252], ["Si", 0.125, 0.125, 0.2845], ["Si", 0.375, 0.375, 0.2845], ["Si", 0.125, 0.625, 0.2845], ["Si", 0.375, 0.875, 0.2845], ["Si", 0.625, 0.125, 0.2845], ["Si", 0.875, 0.375, 0.2845], ["Si", 0.625, 0.625, 0.2845], ["Si", 0.875, 0.875, 0.2845], ["Si", 0.0, 0.0, 0.2439], ["Si", 0.25, 0.25, 0.2439], ["Si", 0.0, 0.5, 0.2439], ["Si", 0.25, 0.75, 0.2439], ["Si", 0.5, 0.0, 0.2439], ["Si", 0.75, 0.25, 0.2439], ["Si", 0.5, 0.5, 0.2439], ["Si", 0.75, 0.75, 0.2439], ["Si", 0.125, 0.375, 0.2032], ["Si", 0.375, 0.125, 0.2032], ["Si", 0.125, 0.875, 0.2032], ["Si", 0.375, 0.625, 0.2032], ["Si", 0.625, 0.375, 0.2032], ["Si", 0.875, 0.125, 0.2032], ["Si", 0.625, 0.875, 0.2032], ["Si", 0.875, 0.625, 0.2032], ["Si", 0.0, 0.25, 0.1626], ["Si", 0.25, 0.0, 0.1626], ["Si", 0.0, 0.75, 0.1626], ["Si", 0.25, 0.5, 0.1626], ["Si", 0.5, 0.25, 0.1626], ["Si", 0.75, 0.0, 0.1626], ["Si", 0.5, 0.75, 0.1626], ["Si", 0.75, 0.5, 0.1626], ["Si", 0.125, 0.125, 0.1219], ["Si", 0.375, 0.375, 0.1219], ["Si", 0.125, 0.625, 0.1219], ["Si", 0.375, 0.875, 0.1219], ["Si", 0.625, 0.125, 0.1219], ["Si", 0.875, 0.375, 0.1219], ["Si", 0.625, 0.625, 0.1219], ["Si", 0.875, 0.875, 0.1219], ["Si", 0.0037, 0.9985, 0.0805], ["Si", 0.252, 0.2469, 0.0807], ["Si", 0.0009, 0.4975, 0.0796], ["Si", 0.2506, 0.7489, 0.0797], ["Si", 0.5013, 0.9983, 0.0798], ["Si", 0.7517, 0.2482, 0.0802], ["Si", 0.5003, 0.4985, 0.0827], ["Si", 0.7525, 0.7457, 0.0813], ["Si", 0.1245, 0.3671, 0.0393], ["Si", 0.3781, 0.1245, 0.038], ["Si", 0.1259, 0.8721, 0.0374], ["Si", 0.376, 0.6163, 0.0409], ["Si", 0.6217, 0.3747, 0.0418], ["Si", 0.8808, 0.1253, 0.0395], ["Si", 0.6272, 0.8682, 0.0403], ["Si", 0.871, 0.6179, 0.0385], ["Si", 0.0178, 0.2303, 0.9951], ["Si", 0.2331, 0.0215, 0.9969], ["Si", 0.9762, 0.7609, 0.9985], ["Si", 0.2705, 0.47, 0.0002], ["Si", 0.4884, 0.2712, 0.9983], ["Si", 0.7777, 0.9753, 0.0025], ["Si", 0.5194, 0.7206, 0.0008], ["Si", 0.7214, 0.51, 0.998], ["Hf", 0.0208, 0.6159, 0.8029], ["Hf", 0.7032, 0.943, 0.7127], ["O", 0.6136, 0.6094, 0.6607], ["O", 0.3254, 0.8401, 0.5397], ["O", 0.5436, 0.3453, 0.8863], ["O", 0.213, 0.728, 0.4506], ["O", 0.6909, 0.549, 0.7981], ["Sr", 0.6676, 0.4884, 0.6027], ["O", 0.4519, 0.7835, 0.9638], ["O", 0.0701, 0.1792, 0.5182], ["Sr", 0.9977, 0.4974, 0.9297], ["Sr", 0.6882, 0.6459, 0.7297], ["O", 0.6798, 0.0432, 0.6642], ["O", 0.657, 0.895, 0.8937], ["O", 0.5753, 0.2793, 0.6173], ["O", 0.5392, 0.8305, 0.7026], ["O", 0.1671, 0.3179, 0.8768], ["O", 0.38, 0.0125, 0.7956], ["O", 0.9534, 0.9778, 0.4473], ["Sr", 0.4731, 0.2653, 0.4838], ["O", 0.2696, 0.284, 0.4518], ["Hf", 0.7145, 0.2113, 0.6476], ["O", 0.0263, 0.2369, 0.7001], ["O", 0.8598, 0.2125, 0.6134], ["O", 0.3293, 0.4242, 0.5375], ["O", 0.5831, 0.0432, 0.747], ["Sr", 0.1447, 0.1201, 0.9085], ["O", 0.8183, 0.7996, 0.694], ["O", 0.0357, 0.8154, 0.7902], ["Sr", 0.3435, 0.4285, 0.9047], ["Hf", 0.8054, 0.9871, 0.9038], ["O", 0.4885, 0.9133, 0.6117], ["O", 0.9664, 0.688, 0.855], ["O", 0.9162, 0.641, 0.7534], ["O", 0.6217, 0.8575, 0.5186], ["O", 0.1078, 0.9713, 0.7377], ["Hf", 0.213, 0.9454, 0.7908], ["O", 0.111, 0.6507, 0.5828], ["O", 0.2039, 0.597, 0.7939], ["O", 0.8908, 0.2039, 0.7856], ["Sr", 0.8256, 0.3939, 0.7585], ["O", 0.5602, 0.2256, 0.9584], ["O", 0.7327, 0.2182, 0.4532], ["O", 0.9931, 0.9506, 0.9057], ["O", 0.6229, 0.293, 0.7936], ["Sr", 0.9981, 0.7675, 0.4707], ["O", 0.3619, 0.8921, 0.4217], ["O", 0.315, 0.8227, 0.75], ["Hf", 0.4827, 0.8854, 0.7671], ["O", 0.1725, 0.2034, 0.7612], ["O", 0.0842, 0.7551, 0.695], ["O", 0.3369, 0.3846, 0.7372], ["Sr", 0.0089, 0.0827, 0.5799], ["O", 0.0217, 0.5319, 0.4494], ["O", 0.7693, 0.1595, 0.8874], ["Sr", 0.2564, 0.604, 0.7172], ["O", 0.9805, 0.2771, 0.9511], ["Sr", 0.2456, 0.5137, 0.4746], ["Hf", 0.0172, 0.874, 0.8507], ["Hf", 0.0081, 0.1308, 0.7475], ["O", 0.6736, 0.8366, 0.7685], ["O", 0.1915, 0.4337, 0.6699], ["Hf", 0.9475, 0.5499, 0.5555], ["O", 0.8756, 0.8689, 0.9879], ["O", 0.2163, 0.8264, 0.8393], ["O", 0.89, 0.5374, 0.6125], ["Hf", 0.1669, 0.8186, 0.5689], ["Sr", 0.0027, 0.3584, 0.6399], ["O", 0.3056, 0.6357, 0.8867], ["Sr", 0.9548, 0.7334, 0.6389], ["Sr", 0.9185, 0.3216, 0.4908], ["O", 0.3366, 0.1569, 0.5339], ["O", 0.5141, 0.0601, 0.4488], ["O", 0.8724, 0.3753, 0.4179], ["O", 0.2827, 0.9862, 0.9522], ["O", 0.8442, 0.9335, 0.8436], ["Sr", 0.5167, 0.9816, 0.9414], ["Hf", 0.5099, 0.7487, 0.6482], ["O", 0.6218, 0.6181, 0.9858], ["Sr", 0.2388, 0.3664, 0.8059], ["Hf", 0.4962, 0.8339, 0.5587], ["Sr", 0.398, 0.1448, 0.6097], ["O", 0.0949, 0.0366, 0.8284], ["O", 0.2123, 0.521, 0.9592], ["Hf", 0.6038, 0.4263, 0.8312], ["O", 0.7832, 0.7766, 0.4464], ["O", 0.0248, 0.6991, 0.9583], ["Hf", 0.9675, 0.8217, 0.7339], ["O", 0.002, 0.4378, 0.8046], ["O", 0.3265, 0.1583, 0.6805], ["Sr", 0.6972, 0.6481, 0.5008], ["O", 0.3782, 0.3697, 0.9836], ["O", 0.528, 0.6746, 0.5839], ["O", 0.6271, 0.6227, 0.4214], ["O", 0.1739, 0.2586, 0.5984], ["Sr", 0.7019, 0.7511, 0.8358], ["O", 0.467, 0.4723, 0.4517], ["O", 0.7614, 0.4384, 0.9569], ["Sr", 0.2438, 0.9153, 0.6819], ["Sr", 0.9548, 0.2774, 0.8495], ["Sr", 0.286, 0.5197, 0.6066], ["Hf", 0.2035, 0.2878, 0.542], ["Sr", 0.7166, 0.0838, 0.8053], ["O", 0.8677, 0.9956, 0.7373], ["Sr", 0.2156, 0.025, 0.4888], ["O", 0.3415, 0.6967, 0.6538], ["O", 0.7229, 0.3162, 0.6954], ["O", 0.7682, 0.4061, 0.8704], ["Sr", 0.2405, 0.7502, 0.9412], ["Sr", 0.7234, 0.9861, 0.4676], ["O", 0.8948, 0.6987, 0.5292], ["Hf", 0.6931, 0.3099, 0.9152], ["O", 0.0716, 0.4346, 0.5311], ["O", 0.0716, 0.9042, 0.5302], ["O", 0.7328, 0.0304, 0.9599], ["O", 0.1259, 0.1249, 0.9855], ["Hf", 0.2223, 0.2836, 0.7054], ["O", 0.795, 0.465, 0.5347], ["O", 0.4289, 0.4976, 0.8293], ["O", 0.4813, 0.7717, 0.8156], ["Hf", 0.3347, 0.6717, 0.8316], ["O", 0.1234, 0.9159, 0.6159], ["O", 0.1252, 0.1218, 0.4199], ["Sr", 0.5179, 0.2475, 0.7301]]}, "structure_after_r2scan": {"lattice_angstrom": [[10.88, 0.0, 0.0], [0.0, 10.88, 0.0], [0.0, 0.0, 33.462]], "sites_fractional": [["Si", 0.0118, 0.0268, 0.405], ["Si", 0.2235, 0.2372, 0.4074], ["Si", 0.9745, 0.4859, 0.406], ["Si", 0.2667, 0.7792, 0.4082], ["Si", 0.4671, 0.994, 0.4075], ["Si", 0.764, 0.2714, 0.408], ["Si", 0.5169, 0.5228, 0.4091], ["Si", 0.7246, 0.7289, 0.4053], ["Si", 0.1204, 0.3804, 0.3666], ["Si", 0.3667, 0.132, 0.3655], ["Si", 0.121, 0.8787, 0.3665], ["Si", 0.3748, 0.6321, 0.3685], ["Si", 0.6197, 0.3778, 0.3681], ["Si", 0.8695, 0.1315, 0.3655], ["Si", 0.616, 0.8797, 0.3684], ["Si", 0.8689, 0.6266, 0.3651], ["Si", 0.9999, 0.2519, 0.3248], ["Si", 0.248, 0.0004, 0.3248], ["Si", 0.9994, 0.7504, 0.3256], ["Si", 0.2516, 0.503, 0.3267], ["Si", 0.4995, 0.2512, 0.3259], ["Si", 0.7473, 0.9989, 0.3263], ["Si", 0.4993, 0.7511, 0.3256], ["Si", 0.747, 0.4972, 0.3251], ["Si", 0.125, 0.125, 0.2845], ["Si", 0.375, 0.375, 0.2845], ["Si", 0.125, 0.625, 0.2845], ["Si", 0.375, 0.875, 0.2845], ["Si", 0.625, 0.125, 0.2845], ["Si", 0.875, 0.375, 0.2845], ["Si", 0.625, 0.625, 0.2845], ["Si", 0.875, 0.875, 0.2845], ["Si", 0.0, 0.0, 0.2439], ["Si", 0.25, 0.25, 0.2439], ["Si", 0.0, 0.5, 0.2439], ["Si", 0.25, 0.75, 0.2439], ["Si", 0.5, 0.0, 0.2439], ["Si", 0.75, 0.25, 0.2439], ["Si", 0.5, 0.5, 0.2439], ["Si", 0.75, 0.75, 0.2439], ["Si", 0.125, 0.375, 0.2032], ["Si", 0.375, 0.125, 0.2032], ["Si", 0.125, 0.875, 0.2032], ["Si", 0.375, 0.625, 0.2032], ["Si", 0.625, 0.375, 0.2032], ["Si", 0.875, 0.125, 0.2032], ["Si", 0.625, 0.875, 0.2032], ["Si", 0.875, 0.625, 0.2032], ["Si", 0.0, 0.25, 0.1626], ["Si", 0.25, 0.0, 0.1626], ["Si", 0.0, 0.75, 0.1626], ["Si", 0.25, 0.5, 0.1626], ["Si", 0.5, 0.25, 0.1626], ["Si", 0.75, 0.0, 0.1626], ["Si", 0.5, 0.75, 0.1626], ["Si", 0.75, 0.5, 0.1626], ["Si", 0.125, 0.125, 0.1219], ["Si", 0.375, 0.375, 0.1219], ["Si", 0.125, 0.625, 0.1219], ["Si", 0.375, 0.875, 0.1219], ["Si", 0.625, 0.125, 0.1219], ["Si", 0.875, 0.375, 0.1219], ["Si", 0.625, 0.625, 0.1219], ["Si", 0.875, 0.875, 0.1219], ["Si", 0.0043, 0.998, 0.0808], ["Si", 0.2536, 0.2469, 0.0811], ["Si", 0.0013, 0.4984, 0.0801], ["Si", 0.2524, 0.7473, 0.0801], ["Si", 0.5039, 0.9972, 0.08], ["Si", 0.7518, 0.2481, 0.0806], ["Si", 0.5013, 0.4978, 0.0826], ["Si", 0.7527, 0.746, 0.0809], ["Si", 0.1285, 0.3715, 0.0402], ["Si", 0.3831, 0.126, 0.0389], ["Si", 0.1287, 0.8711, 0.0384], ["Si", 0.3791, 0.6181, 0.0407], ["Si", 0.6242, 0.3747, 0.0416], ["Si", 0.8806, 0.1256, 0.0401], ["Si", 0.6298, 0.8702, 0.0393], ["Si", 0.8727, 0.6181, 0.0384], ["Si", 0.0225, 0.231, 0.9986], ["Si", 0.2381, 0.021, 0.9997], ["Si", 0.9801, 0.762, 0.9992], ["Si", 0.2751, 0.4723, 0.0001], ["Si", 0.4908, 0.2723, 0.998], ["Si", 0.7826, 0.9766, 0.0015], ["Si", 0.5226, 0.7215, 0.0002], ["Si", 0.723, 0.5106, 0.998], ["Hf", 0.0285, 0.6189, 0.8], ["Hf", 0.7223, 0.9441, 0.7103], ["O", 0.6181, 0.6004, 0.6628], ["O", 0.3428, 0.8127, 0.5405], ["O", 0.5463, 0.3483, 0.8846], ["O", 0.2133, 0.727, 0.4496], ["O", 0.7054, 0.55, 0.7969], ["Sr", 0.6781, 0.4825, 0.6042], ["O", 0.4563, 0.7826, 0.9625], ["O", 0.0709, 0.1811, 0.517], ["Sr", 0.0019, 0.4964, 0.9339], ["Sr", 0.7031, 0.6485, 0.7294], ["O", 0.7086, 0.0275, 0.6582], ["O", 0.667, 0.8987, 0.8925], ["O", 0.5819, 0.2691, 0.615], ["O", 0.5558, 0.8295, 0.7011], ["O", 0.1716, 0.3228, 0.8771], ["O", 0.4001, 0.0184, 0.7902], ["O", 0.9572, 0.9793, 0.4468], ["Sr", 0.4775, 0.2635, 0.4812], ["O", 0.2698, 0.2814, 0.4513], ["Hf", 0.7231, 0.2004, 0.6436], ["O", 0.032, 0.2514, 0.7084], ["O", 0.8687, 0.2146, 0.6104], ["O", 0.3299, 0.4263, 0.5384], ["O", 0.5994, 0.0473, 0.7417], ["Sr", 0.149, 0.1362, 0.9155], ["O", 0.8331, 0.7984, 0.692], ["O", 0.0558, 0.8116, 0.7851], ["Sr", 0.3494, 0.4415, 0.9031], ["Hf", 0.8152, 0.9917, 0.9014], ["O", 0.4817, 0.9166, 0.6136], ["O", 0.9701, 0.7022, 0.8499], ["O", 0.9313, 0.6386, 0.7493], ["O", 0.6348, 0.8755, 0.5216], ["O", 0.1202, 0.9721, 0.7309], ["Hf", 0.2312, 0.9556, 0.7834], ["O", 0.1151, 0.6513, 0.5813], ["O", 0.2133, 0.6025, 0.7934], ["O", 0.8926, 0.2065, 0.7865], ["Sr", 0.8448, 0.3894, 0.7537], ["O", 0.5616, 0.2274, 0.9577], ["O", 0.7291, 0.223, 0.4526], ["O", 0.008, 0.9659, 0.8994], ["O", 0.625, 0.2971, 0.7921], ["Sr", 0.9993, 0.7677, 0.4693], ["O", 0.3603, 0.8934, 0.4214], ["O", 0.3274, 0.8281, 0.7465], ["Hf", 0.4989, 0.8876, 0.7629], ["O", 0.1971, 0.1895, 0.7622], ["O", 0.0981, 0.753, 0.6903], ["O", 0.3424, 0.3868, 0.7373], ["Sr", 0.0151, 0.0801, 0.5775], ["O", 0.0221, 0.531, 0.4491], ["O", 0.774, 0.1641, 0.8869], ["Sr", 0.263, 0.6026, 0.7156], ["O", 0.9908, 0.2765, 0.9536], ["Sr", 0.2479, 0.515, 0.4741], ["Hf", 0.0264, 0.8856, 0.8439], ["Hf", 0.0207, 0.1254, 0.7534], ["O", 0.6887, 0.842, 0.767], ["O", 0.1969, 0.4304, 0.6702], ["Hf", 0.9521, 0.5491, 0.5552], ["O", 0.8815, 0.8709, 0.9874], ["O", 0.2297, 0.8492, 0.835], ["O", 0.8994, 0.5351, 0.6127], ["Hf", 0.1787, 0.8147, 0.5658], ["Sr", 0.0049, 0.3558, 0.6433], ["O", 0.3071, 0.6497, 0.8845], ["Sr", 0.9626, 0.737, 0.6351], ["Sr", 0.9183, 0.3238, 0.49], ["O", 0.3361, 0.1561, 0.5329], ["O", 0.5141, 0.0595, 0.4478], ["O", 0.8726, 0.3761, 0.4175], ["O", 0.2869, 0.9893, 0.9545], ["O", 0.8498, 0.9402, 0.8412], ["Sr", 0.5236, 0.9816, 0.9413], ["Hf", 0.5224, 0.7434, 0.6477], ["O", 0.6238, 0.6177, 0.9849], ["Sr", 0.249, 0.3694, 0.8057], ["Hf", 0.5089, 0.841, 0.5606], ["Sr", 0.3968, 0.1476, 0.6081], ["O", 0.0809, 0.0408, 0.812], ["O", 0.2183, 0.525, 0.959], ["Hf", 0.6123, 0.4312, 0.8297], ["O", 0.7821, 0.7775, 0.447], ["O", 0.0285, 0.7018, 0.9586], ["Hf", 0.9855, 0.8225, 0.7297], ["O", 0.0162, 0.439, 0.8022], ["O", 0.3336, 0.1617, 0.6797], ["Sr", 0.701, 0.6556, 0.5034], ["O", 0.3803, 0.3702, 0.9832], ["O", 0.5626, 0.6866, 0.5856], ["O", 0.6261, 0.6233, 0.4221], ["O", 0.1747, 0.2603, 0.5974], ["Sr", 0.7126, 0.7543, 0.8348], ["O", 0.4652, 0.471, 0.4509], ["O", 0.7643, 0.439, 0.9568], ["Sr", 0.2588, 0.9126, 0.6764], ["Sr", 0.9575, 0.2878, 0.8492], ["Sr", 0.2838, 0.5153, 0.6065], ["Hf", 0.2054, 0.289, 0.5409], ["Sr", 0.7173, 0.0882, 0.804], ["O", 0.8836, 0.996, 0.7362], ["Sr", 0.2129, 0.0338, 0.4844], ["O", 0.3548, 0.6911, 0.6528], ["O", 0.7343, 0.3059, 0.691], ["O", 0.7706, 0.4114, 0.8703], ["Sr", 0.2423, 0.757, 0.9412], ["Sr", 0.7246, 0.9903, 0.4654], ["O", 0.9009, 0.7007, 0.5302], ["Hf", 0.6936, 0.3126, 0.9145], ["O", 0.074, 0.4352, 0.5298], ["O", 0.0868, 0.9024, 0.527], ["O", 0.7421, 0.0321, 0.9584], ["O", 0.1296, 0.1243, 0.9898], ["Hf", 0.2283, 0.2814, 0.7068], ["O", 0.7976, 0.4679, 0.5351], ["O", 0.4393, 0.5098, 0.8291], ["O", 0.4922, 0.775, 0.8118], ["Hf", 0.3418, 0.6831, 0.8296], ["O", 0.1365, 0.9158, 0.6122], ["O", 0.1235, 0.1251, 0.418], ["Sr", 0.5255, 0.2505, 0.7278]]}, "definitions": "The barrier for holes is the channel's valence edge less the insulator's, and that for electrons is the insulator's conduction edge less the channel's. By our own rule, the glass's valence edge passes over one filled level for every 20 anions, which in oxides usually puts it 0.2 to 0.7 eV under the highest, and with nitrogen can put it further. Its conduction edge passes over up to as many empty levels that are spread over fewer than ten atoms.", "run_times": ["r²SCAN and HSE06 on the channel's crystal in our DFT code (8 atoms): 26 s on 16 vCPUs (Intel Xeon).", "melt, quench and vibrations of the glass with PET-MAD, 6 runs (101 atoms): 1,459 to 1,551 s each on 4 vCPUs (AMD EPYC).", "r²SCAN relaxation of the glass in our DFT code, 6 runs (101 atoms): 190 to 636 s each on 16 vCPUs (AMD EPYC, Intel Xeon).", "levels of the glass in our DFT code, once with HSE06 and twice with dielectric-dependent PBE0, 6 runs (101 atoms): 449 to 887 s each on 16 vCPUs (AMD EPYC, Intel Xeon).", "melt and quench of the insulator on the channel with PET-MAD, 10 runs (212 atoms): 566 to 1,265 s each on 16 vCPUs (AMD EPYC, Intel Xeon).", "r²SCAN relaxation of the stack in our DFT code, 10 runs (212 atoms): 195 to 474 s each on 16 vCPUs (AMD EPYC, Intel Xeon)."]}